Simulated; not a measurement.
{"property": "adsorption energy", "adsorbate": "C4F6", "adsorbate_name": "hexafluorobutadiene", "adsorbate_formula": "C4F6", "surface": "bare C54-TiSi₂(001)", "series": ["Adsorption of the fluorocarbons on bare C54-TiSi₂(001), changing the carbon frame", "Adsorption of C4F6 on bare silicides and aluminides, changing the compound"], "definition": "The energy of the slab with one adsorbate, less those of the relaxed clean slab and the free adsorbate, so that a negative one means binding. It has no zero-point, thermal or spin–orbit term.", "method": "Plane-wave PAW DFT, with a dipole correction and Gaussian smearing of 0.2 eV, extrapolated to none. r²SCAN+rVV10 relaxed the slabs at a cutoff of 570 eV with a shifted 2×2 mesh, and their energies are single points with a Γ-centred 3×3 mesh. rev-vdW-DF2, vdW-DF2 and optB88-vdW each relaxed the lowest structure and its references again, with no search of its own (so a looser form may be lower in it) and with the slab scaled to its own lattice, at 510 eV (570 for vdW-DF2 and optB88-vdW). The free adsorbate is in a box, at Γ with 0.01 eV of smearing, relaxed from a conformer that the learned potential OrbMol chose. The DFT code's cutoffs are the middle of a smooth edge, and its single points have its search for lower electronic states. The slab's runs have no spin.", "slab": "The slab was cut from the bulk crystal, with 4 atomic layers. The lowest 2 are held at the bulk's places. Its cell has 32 Ti and 64 Si, and one adsorbate on one side, which is 0.64 per nm².", "search": "The learned potential PET-MAD with D3 and another learned potential proposed poses from 240 starts and 64 further moves. DFT took a few steps in 12 trials, and went on to relax 3. The search was for the whole molecule, and didn't look for its reactions, whose products may lie much lower. Starts were put in contact, so a barrier may lie between the gas and a structure here.", "known_errors": "This sort of face wasn't checked against measurements. On others r²SCAN+rVV10 mostly bound small adsorbates too strongly, with mean errors of 23% for atoms, radicals and CO on bare metals, 31% for other molecules there and 41% on bare conducting compounds. Against the RPA on its own structures, on Cu, Ru, Mo and TiN, r²SCAN+rVV10 bound molecules more strongly by 0.42 eV on average (44%, in 38 cases), and atoms and radicals by 0.45 eV (12%, in 17). rev-vdW-DF2 did so by 21% and 13%. In 70 random cases, two searches that were at least as thorough as this one differed by over 0.05 eV in five (by up to 1.2 eV, or about 50%), and in a sixth only one of them found a minimum with the molecule whole. So a lower structure is missed in a few per cent or more. In 25 cases, 1.3 to 2 times the area moved the energy by 0.02 eV on average (1%), and 0.19 at most. On ten metallic faces two more held layers moved CO's and O's energies by 0.06 eV on average (2%), and by 0.13 at most.", "notes": ["This four-layer slab takes a slight (2×1) distortion, which is calculated and not a measured one.", "The energies here count from a higher, metastable form."], "adsorption_energy_eV": {"r²SCAN+rVV10": -2.88, "rev-vdW-DF2": null, "vdW-DF2": null, "optB88-vdW": null}, "why_null": {"rev-vdW-DF2": "It didn't keep this form in that functional. It is split into C4F4 (bonded to the surface's Si and Ti) and 2 × F (bonded to the surface's Ti). Within the adsorbate 2 C–F bonds opened. Within the slab 1 Si–Si bond opened.", "vdW-DF2": "The slab doesn't keep its form in that functional, where atoms of the clean one moved by up to 1.0 Å.", "optB88-vdW": "It didn't keep this form in that functional. It is split into C4F4 (bonded to the surface's Si and Ti) and 2 × F (bonded to the surface's Ti). Within the adsorbate 2 C–F bonds opened. Within the slab 2 Si–Si bonds opened and 1 Si–Si bond formed."}, "lower_product_from_another_start": {"about": "So in r²SCAN+rVV10 the whole adsorbate is at best metastable. The barrier to this wasn't calculated and may be high, and other products may lie lower.", "binding": "It is split into C4F3 (bonded to the surface's Si and Ti) and 3 × F (bonded to the surface's Ti). Within the adsorbate 3 C–F bonds opened. Within the slab 2 Si–Si bonds opened.", "energy_from_the_same_zero_eV": {"r²SCAN+rVV10": -8.75, "rev-vdW-DF2": -8.37, "vdW-DF2": null, "optB88-vdW": -8.65}, "why_null": {"vdW-DF2": "The slab doesn't keep its form in that functional, where atoms of the clean one moved by up to 1.0 Å."}}, "log10_of_the_desorption_rate_per_s": {"about": "Only an estimate, which takes the binding energy for the barrier. Its prefactor of 1e16 per second is assumed, and could be off by two or three powers of ten. Each 0.1 eV of error in the energy is about another, and r²SCAN+rVV10 mostly binds too strongly, so the true rate is probably higher. A reaction may come first.", "150 °C": {"r²SCAN+rVV10": -18}, "300 °C": {"r²SCAN+rVV10": -9}}, "in_r²SCAN+rVV10": {"geometry": {"about": "A bond here is a distance within 0.4 Å of the sum of two covalent radii, or 0.3 Å with H.", "binding": "3 of its F are each bonded to 1 Ti of the surface; 2 of its C are each bonded to 1 Si of the surface.", "bonds_to_the_surface": {"adsorbate F (which had bonds to 1 C) to surface Ti": {"ang": [2.1, 2.15, 2.41], "bond_index_ICOBI": [0.25, 0.21, 0.1]}, "adsorbate C (which had bonds to 1 C and 2 F) to surface Si": {"ang": [2.0], "bond_index_ICOBI": [0.69]}, "adsorbate C (which had bonds to 2 C and 1 F) to surface Si": {"ang": [2.01], "bond_index_ICOBI": [0.67]}}, "height_of_its_lowest_C_over_the_outermost_Si_and_Ti_ang": 1.9, "its_most_changed_bonds_free_and_adsorbed_ang": {"C–F": [[1.349, 1.568], [1.312, 1.492], [1.308, 1.345], [1.312, 1.329]], "C–C": [[1.333, 1.522], [1.437, 1.452], [1.333, 1.339]]}, "largest_move_in_the_slab_but_for_H_ang": {"Si": 0.19}, "shortest_distance_to_its_periodic_images_ang": 7.65}, "parts_of_the_energy_eV": {"straining_the_slab": 0.32, "straining_the_adsorbate": 4.59, "joining_the_two_in_those_shapes": -7.79}, "rVV10's_term_within_the_whole_eV": -0.49, "bader_charges_e": {"net_on_the_adsorbate's_atoms": -1.68, "at_its_closest_bonds_before_and_after": {"adsorbate C (which had bonds to 1 C and 2 F)": [1.26, 0.51], "adsorbate C (which had bonds to 2 C and 1 F)": [0.72, -0.16], "surface Si": [-0.66, 0.09], "adsorbate F (which had bonds to 1 C)": [-0.65, -0.63]}}, "dipole_of_the_free_adsorbate_debye": 1.0, "work_function_clean_and_covered_eV": [3.84, 3.99], "d_band_centre_of_the_clean_site_from_the_fermi_level_eV": {"Ti": 0.96}, "other_relaxed_structures": [{"binding": "2 of its C are each bonded to 1 Ti of the surface; 1 of its F is bonded to 1 Ti of the surface; 2 of its C are each bonded to 1 Si of the surface.", "closest_bonds": ["adsorbate C (which had bonds to 2 C and 1 F) to surface Ti, 2.23 Å", "adsorbate F (which had bonds to 1 C) to surface Ti, 2.05 Å"], "energy_from_the_same_zero_eV": -2.71}], "structure": {"about": "In Å, from the slab's nearest atom, with z along the outward normal.", "cell_ang": [[12.547, 0.0, 0.0], [-1.763, 12.492, 0.0], [0.0, 0.0, 27.0]], "adsorbate": ["F -0.04 0.10 2.85", "C -0.53 0.74 1.78", "F -2.00 0.56 1.92", "C -0.40 2.26 1.83", "F 1.16 2.35 1.90", "C -0.86 2.91 3.04", "F -0.65 2.27 4.22", "C -1.46 4.09 3.19", "F -1.85 4.55 4.35", "F -1.77 4.96 2.24"], "nearest_atoms_of_the_slab": ["Si 0.00 0.00 0.00", "Si -0.88 2.92 -0.01", "Ti 1.88 2.31 -0.07", "Ti -2.77 0.58 -0.09", "Ti -1.82 5.36 -0.13", "Si 0.88 4.91 -0.14", "Si -1.73 -2.01 -0.12", "Si -3.42 3.09 -0.17", "Si 2.52 -0.20 -0.15", "Si 3.68 4.27 -0.11", "Si -4.56 -1.37 -0.11", "Si 0.02 7.35 -0.11", "Si -4.52 6.09 -0.17"]}}, "orbital_levels_from_the_vacuum_eV": {"about": "An empty level within 1.2 eV of the vacuum is left out.", "r²SCAN+rVV10": {"free_adsorbate": {"highest_filled": -6.39, "lowest_empty": -1.8}}}, "runs_below": "They are those on the slab with its adsorbate, and any that ran out of memory. The references' had like inputs, and are left out with their warnings. The first steps were stopped after six on purpose, which the DFT code can call a failure.", "run_times": ["relaxations with a learned potential, and not DFT (106 atoms): 44 s on one shared H100.", "search for poses with the learned potential PET-MAD-S 1.6.0 and D3 (106 atoms): 1,164 s on 16 vCPUs (AMD EPYC).", "r²SCAN+rVV10 first steps from several poses in the DFT code, 4 runs (106 atoms): 620 to 4,046 s each on 8 vCPUs (AMD EPYC, Intel Xeon).", "r²SCAN+rVV10 relaxation, 2 runs (106 atoms): 414 to 625 s each on 8 vCPUs (AMD EPYC, Intel Xeon).", "r²SCAN+rVV10 single point, 3 runs (106 atoms): 293 to 1,272 s each on 16 vCPUs (AMD EPYC, Intel Xeon).", "rev-vdW-DF2 relaxation, 2 runs (106 atoms): 302 to 624 s each on 8 vCPUs (AMD EPYC, Intel Xeon).", "rev-vdW-DF2 single point, 2 runs (106 atoms): 69 to 316 s each on 16 vCPUs (AMD EPYC, Intel Xeon).", "vdW-DF2 relaxation, 2 runs (106 atoms): 603 to 995 s each on 8 vCPUs (Intel Xeon).", "vdW-DF2 single point, 2 runs (106 atoms): 259 to 266 s each on 16 vCPUs (Intel Xeon).", "optB88-vdW relaxation, 2 runs (106 atoms): 1,080 to 2,363 s each on 8 vCPUs (Intel Xeon).", "optB88-vdW single point, 2 runs (106 atoms): 79 to 153 s each on 16 vCPUs (AMD EPYC, Intel Xeon)."]}